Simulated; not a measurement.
{"formula": "CaPtO3", "space_group": "Cmcm", "property": "the elastic constants, and the bulk, shear and Young's moduli, in HSE06", "method": {"name": "small strains in HSE06, starting from the crystal as relaxed in HSE06", "program": "dft", "run_in": "HSE06", "as_run": ["The DFT code strained the relaxed crystal in HSE06. Its stresses are corrected for a coarse k-mesh by runs of r²SCAN."], "in_general": "The crystal is relaxed in HSE06, with D3 dispersion if its ground state is in HSE06+D3 or has layers, chains or molecules, and strained slightly along each independent direction, in its magnetic order. Each cell's atoms are relaxed on a coarse k-mesh, and r²SCAN's change of stress on a fine one corrects for that, except in magnetic, correlated or nearly gapless insulators. The moduli are Hill's means at 0 K. The DFT code relaxes the crystal and each strained cell's atoms, and gives the stresses. Our own scripts combine them and fit the constants."}, "notes": ["The DFT code strained the relaxed crystal in HSE06. Its stresses are corrected for a coarse k-mesh by runs of r²SCAN."], "values": {"bulk_modulus_in_HSE06_in_GPa": 170, "shear_modulus_in_HSE06_in_GPa": 83, "Young's_modulus_in_HSE06_in_GPa": 214}, "structure": {"cell": {"a": 3.12, "b": 9.947, "c": 7.314}, "sites": [["Ca", "4c", 0, 0.2513, 0.25], ["Pt", "4a", 0, 0, 0], ["O", "4c", 0, 0.9183, 0.25], ["O", "8f", 0, 0.374, 0.5475]], "relaxed_in": "HSE06", "starting_structure": "a measured one from the Crystallography Open Database"}, "notes_on_the_results": {"notes": ["Elastic constants in GPa (atoms relaxed under strains of about 1%, x along a and y in the plane of a and b): C₁₁ = 392, C₁₂ = 96.9, C₁₃ = 63.3, C₂₂ = 237, C₂₃ = 125, C₃₃ = 350, C₄₄ = 70.6, C₅₅ = 51.8, C₆₆ = 88.1.", "A polycrystal, by Hill's mean: bulk modulus 170 GPa, shear modulus 82.7 GPa, Young's modulus 214 GPa, Poisson's ratio 0.29.", "Held at HSE06's lattice and not its own, and with its atoms relaxed, r²SCAN gives a bulk modulus of 175 GPa and a shear modulus of 81.7 GPa."]}, "run_times": {"this_calculation": ["r²SCAN relaxation in a fixed cell for the elastic constants (10 atoms, 162 k-points, 4 steps): 10 s on 4 vCPUs (AMD EPYC).", "r²SCAN relaxation in a fixed cell for the elastic constants, 6 runs (10 atoms, 162 k-points, 4 steps): 6 to 12 s each on 16 vCPUs, summing to 49 s.", "HSE06 relaxation in a fixed cell for the elastic constants, 6 runs (10 atoms, 48 k-points): from 10 s to 27 s (both of those: 3 steps) on 16 vCPUs, summing to 90 s.", "r²SCAN single point for the elastic constants, 12 runs (10 atoms): from 4 s (48 k-points) to 8 s (162 k-points) on 4 vCPUs (AMD EPYC), summing to 71 s.", "Together these used 42 vCPU-minutes."]}}